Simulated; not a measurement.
{"formula": "Sc4CSeS2", "space_group": "P2/m", "property": "relaxed structure and formation energy", "method": {"name": "r²SCAN", "program": "dft", "known_error": "On compounds other than oxides and halides in our tests, it missed measured formation enthalpies by 0.06 eV per atom and volumes by 1.6% on average. Its competing phases and elements may have used any of our builds. Put on one zero, their energies agreed within 0.13 meV per atom in nine of ten, but about one magnetic run in fifty ended in another state."}, "notes": ["A learned potential took the relaxation's first steps, and DFT finished it. No distortion of lower symmetry was looked for, except any that an order of spins or orbitals brings, so the crystal may be unstable against one.", "The hull is built from a list of measured and predicted phases of these elements, in the same method. Most of those were relaxed by a learned potential and then loosely by DFT, which in a few left the potential's cell as it was.", "In our tests the cohesive energies of 22 transition metals missed by 0.4 eV per atom on average, and a compound carries its elements' errors in proportion.", "The states at the Fermi level are averaged over about 0.1 eV.", "A label such as Sc1 counts that element's sites, in the structure's order.", "The formation energy is relative to hcp Sc (ferromagnetic in r²SCAN, unlike the real metal; the moments lower that metal by about 40 meV per Sc atom), graphite, trigonal Se and orthorhombic S₈.", "Our list of phases has no other structure of this formula, so none was compared."], "values": {"formation_energy_eV_per_atom": -1.748, "energy_above_hull_meV_per_atom": 50, "cohesive_energy_eV_per_atom": 5.77, "band_gap_eV": 0.0, "states_at_fermi_level_per_eV_per_atom": 0.33, "unenhanced_sommerfeld_coefficient_mJ_per_K2_per_mol_of_atoms": 0.77, "density_g_per_cm3": 4.04, "volume_Å3_per_atom": 17.2, "magnetic_order": "none", "dimensions_of_bonding": 3, "is_polar": false, "nearest_neighbours_Å": {"Sc–C": 2.32, "Sc–S": 2.53, "Sc–Se": 2.64}, "neighbours": {"Sc1": "1 C at 2.32 Å, 3 S (2 at 2.53 and 1 at 2.86 Å), 2 Se at 2.65 Å and 7 Sc at 3.30 to 3.59 Å [ScCS₃Se₂ octahedron, uneven bonds, angles 82 to 97°]", "Sc2": "2 C at 2.40 Å, 3 S (1 at 2.56 and 2 at 2.77 Å), 1 Se at 2.64 Å and 7 Sc at 3.17 to 3.59 Å [ScC₂S₃Se octahedron, angles 81 to 97°]", "C": "6 Sc (2 at 2.32 and 4 at 2.40 Å)", "Se": "6 Sc (2 at 2.64 and 4 at 2.65 Å)", "S1": "6 Sc (4 at 2.53 and 2 at 2.56 Å)", "S2": "6 Sc (4 at 2.77 and 2 at 2.86 Å)"}, "lowest_mixture_of_other_formulas": [{"formula": "Sc3CS2", "space_group": "C2/m", "share_of_atoms": 0.5, "formation_energy_eV_per_atom": -1.777, "structure_is_by_analogy": true}, {"formula": "Sc6CSe3S2", "space_group": "C2/m", "share_of_atoms": 0.5, "formation_energy_eV_per_atom": -1.82, "structure_is_from": "Alexandria"}], "energy_above_that_mixture_meV_per_atom": 50}, "structure": {"cell": {"a": 6.296, "b": 3.594, "c": 6.432, "beta": 109.01}, "sites": [["Sc", "2m", 0.2344, 0, 0.7867], ["Sc", "2n", 0.2179, 0.5, 0.2111], ["C", "1a", 0, 0, 0], ["Se", "1f", 0, 0.5, 0.5], ["S", "1e", 0.5, 0.5, 0], ["S", "1g", 0.5, 0, 0.5]], "relaxed_in": "r²SCAN", "before_relaxation": {"source": "a calculated one from the Alexandria database", "space_group": "P2/m", "cell": {"a": 6.305, "b": 3.603, "c": 6.458, "beta": 109.06}, "sites": [["Sc", "2m", 0.2343, 0, 0.7874], ["Sc", "2n", 0.2185, 0.5, 0.211], ["C", "1a", 0, 0, 0], ["Se", "1f", 0, 0.5, 0.5], ["S", "1e", 0.5, 0.5, 0], ["S", "1g", 0.5, 0, 0.5]]}}, "notes_on_the_results": {"notes": ["Through its 1 C, 2 Se and 3 S, Sc1 shares edges with 12 Sc, and corners with 6 Sc (Sc–C/S/Se–Sc 180°). Through its 2 C, 1 Se and 3 S, Sc2 shares edges with 12 Sc, and corners with 6 Sc (Sc–C/S/Se–Sc 180°).", "No lower state came from starting with parallel spins."]}, "run_times": {"relaxation_and_ground_state": ["The learned potential PET-MAD, first guess at the structure, which DFT may not use (8 atoms): 11 s on 4 vCPUs (AMD EPYC).", "r²SCAN single point, 4 runs (8 atoms): from 12 s (72 k-points, spin-polarised) to 15 s (240 k-points, spin-polarised, light settings) on 4 vCPUs (AMD EPYC), summing to 54 s.", "r²SCAN single point (8 atoms, 616 k-points): 9 s on 16 vCPUs (AMD EPYC).", "r²SCAN relaxation (8 atoms, 294 k-points, 7 steps): 24 s on 16 vCPUs (AMD EPYC).", "r²SCAN single point with band energies (8 atoms, 336 k-points, bands at 446 k-points): 14 s on 16 vCPUs (AMD EPYC).", "Together these used 17 vCPU-minutes."]}}